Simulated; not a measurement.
{"title": "Next cycle's ligand exchange, on α-cristobalite SiO₂(101) with 4.9 single silanols per nm²: first HfCl₄ binds at O–H and loses Cl as HCl; then H₂O replaces the grafted group's Cl with OH, releasing HCl (three times); and in this step Zr(NMe₂)₄ binds at the grafted group's O–H and loses NMe₂ as HNMe₂", "sort": "next cycle's ligand exchange", "process": "Steps of this sort occur in a precursor's half-cycle of atomic layer deposition. These molecules and this surface are one of many combinations that were calculated for comparison, and need not be a working process.", "equation": "Hf–O–H* + Zr(NMe₂)₄ → Hf–O–Zr(NMe₂)₃* + HNMe₂", "notation": "A star marks what is bound to the surface. The atoms before a grafted atom count the surface's hydrogens that its ligands have taken, and it may be bonded to more. NMe₂ is dimethylamido.", "surface": "α-cristobalite SiO₂(101) with 4.9 single silanols per nm², carrying the product of O–H* + HfCl₄ → O–HfCl₃* + HCl, and then of O–HfCl₃* + H₂O → O–HfCl₂(OH)* + HCl, and then of O–HfCl₂(OH)* + H₂O → O–HfCl(OH)₂* + HCl, and then of O–HfCl(OH)₂* + H₂O → O–Hf(OH)₃* + HCl. Its Hf atom is bonded to one O and one OH of the face's own", "molecules": ["HfCl₄, hafnium tetrachloride", "H₂O, water", "Zr(NMe₂)₄, tetrakis(dimethylamido)zirconium (TDMAZ)", "HNMe₂, dimethylamine"], "series": [{"series": "on α-cristobalite SiO₂(101) with 4.9 single silanols per nm²: first HfCl₄ binds at O–H and loses Cl as HCl; then H₂O replaces the grafted group's Cl with OH, releasing HCl (three times); and in this step M(NMe₂)₄ binds at the grafted group's O–H and loses NMe₂ as HNMe₂", "what_changes": "the central atom M", "here": "Zr"}, {"series": "on α-cristobalite SiO₂(101) with 4.9 single silanols per nm²: first HfCl₄ binds at O–H and loses Cl as HCl; then H₂O replaces the grafted group's Cl with OH, releasing HCl (three times); and in this step ZrL₄ binds at the grafted group's O–H and loses L as HL", "what_changes": "the ligand L", "here": "NMe₂"}, {"series": "on α-cristobalite SiO₂(101) with 4.9 single silanols per nm², at a grafted M–OH: Zr(NMe₂)₄ binds at O–H and loses NMe₂ as HNMe₂", "what_changes": "the hydroxide or amide that is grafted beneath", "here": "Hf(OH)₃"}], "method": {"slab": "The slab was cut from the bulk crystal, with two sheets of tetrahedra. Its lowest layers are held at the bulk's places, and their cut bonds are capped with H. Its top was annealed with the learned potential PET-MAD-S 1.6, and r²SCAN+rVV10 then chose among several forms. The cell has r²SCAN+rVV10's own lattice constants. For this record DFT relaxed all but the 40 held atoms of the slab's 118 (HfSi₃₂H₁₈O₆₇), in a periodic cell of 12.86 by 12.86 Å at 99° (1.63 nm²) that is 32.5 Å high.", "dft": "Plane-wave PAW DFT in our DFT code, with a cutoff of 540 eV (around which the plane waves fade out), the Γ point alone, Gaussian smearing of 0.01 eV and a dipole correction. Each gas is one molecule in a box, at the same cutoff. Structures were converged on r²SCAN+rVV10's own forces, to 0.03 eV/Å unless a doubt says otherwise, by our optimiser, in which a learned potential only chooses the next point. Each energy is then a single point with a search for lower electronic states, magnetic ones included. The values in HSE06-D3(BJ), rev-vdW-DF2, RPBE and ωB97M-V are such single points on r²SCAN+rVV10's structures, and not those methods' own minima or saddles. RPBE has no dispersion term, so can put a state that dispersion binds, as it does a large adsorbed molecule, far too high.", "search": "Paths were searched with the potential PET-MAD (PET-MAD-S 1.6, learned from r²SCAN without spin), with D3(BJ) added. From 8 choices of reacting atoms it relaxed 224 poses with the bonds half made, tried to climb from 32 of them to saddles, and drove the bonds from 20 other starts, and found 27 paths, repeats included. The choices were of these sorts: at an OH bonded to one Hf, with that group's own hydrogen; at an OH bonded to one Hf, with the proton of a neighbour, an OH bonded to one Hf. A second learned potential made 192 further searches for saddles and relaxed 200 poses of the adsorbed gas. The path that is given began as the second potential's proposal. 6 of the lowest paths were then tried in DFT. The record gives one that runs downhill from the gas if there is one, and otherwise the lowest, preferring those without side reactions. Each saddle has a negative curvature in DFT, and was followed down on both sides. A lower path, or another reaction altogether, may exist. Any barrier between the gas and the path's start wasn't searched for in DFT.", "zero_point_terms": "They are harmonic, from the vibrations of 18 atoms at and around the reacting bonds, with all the others held. Each is for r²SCAN+rVV10's own states, and needn't suit a method whose value is between others. None is given for a value whose free molecule isn't wholly among those atoms.", "warnings": "The optimiser's points go through the program's interface for dynamics, which can warn of a trajectory's energy whenever the search jumps to an unrelated structure. A real change of electronic state at a given structure shows against its single point, and is then listed as a doubt."}, "known_errors": ["This sort of step missed our check against measurements. Against 4 measured apparent activation energies, of silanes with silica's OH and of water with Al–CH₃, with zero-point terms added, r²SCAN+rVV10 was off by 0.27 eV on average (31% of their mean size), and too low in 2. On the same structures the error was 0.26 eV (30%) in HSE06-D3(BJ), 0.28 eV (33%) in rev-vdW-DF2, 0.48 eV (56%) in RPBE. Of 5 differences over 0.3 eV between those cases, r²SCAN+rVV10 had the right sign in 3, and was off by 0.45 eV (55%) on average. One reference was measured in supercritical CO₂, and one is our slope through two measured rates. No barrier of a metal precursor, or on a nitride, was checked. As a rough test of energies, one molecule's ligand exchanges in r²SCAN+rVV10 released this share of a whole cycle's measured heat, which includes the film's condensation: 72% for Al₂O₃.", "In 97 random steps of this kind, searched with one potential, a second search with twice the tries found a path more than 0.1 eV lower, or one with no barrier, in 16, where barriers averaged 0.9 eV. Three slower ones hadn't ended, and neither search can find a mechanism that wasn't among its routes.", "On our structures, mostly of non-metals, VASP's single points repeated 133 of r²SCAN+rVV10's barriers to 0.008 eV on average (1% of their mean size), and 159 reaction energies to 0.012 eV (1%). A finer k-mesh moved such values by under 0.01 eV on average (under 1%), and by 0.17 eV at most.", "Energies are electronic ones, extrapolated to no smearing, with no zero-point, thermal or entropy terms and no spin–orbit coupling. They hold for this slab and coverage, and the slab's size wasn't varied for this case."], "doubts": ["Some of these results are doubtful; see the notes after them."], "reacting_bonds": {"site_and_mechanism": "at an OH bonded to one Hf, with the proton of a neighbour, an OH bonded to one Hf", "bonds_to_form": ["H118–N130", "Zr119–O111"], "bonds_to_break": ["O117–H118"], "pairs_that_the_search_drew_together": ["H113–O117"], "bonds_free_to_break_or_stay": ["Zr119–N130", "O111–H113"]}, "outcome": "One saddle was found on the path. The path's largest rise is from the path's end to the products apart.", "values": [{"quantity": "barrier", "definition": "The energy of the saddle less that of the path's start.", "eV": {"r²SCAN+rVV10": 0.19, "HSE06-D3(BJ)": 0.2, "rev-vdW-DF2": 0.14, "RPBE": 0.13, "ωB97M-V": 0.32}, "agreement": "The slab's 4 methods with dispersion span 0.18 eV, or 95% of r²SCAN+rVV10's value.", "zero_point_term_to_add_eV": {"r²SCAN+rVV10": -0.06}}, {"quantity": "saddle's energy from the gas", "definition": "The energy of the saddle less that of the reactants apart. It's negative where the saddle lies below the gas's level.", "eV": {"r²SCAN+rVV10": -2.01, "HSE06-D3(BJ)": -1.83, "rev-vdW-DF2": -1.67, "RPBE": 0.25, "ωB97M-V": -1.99}, "agreement": "The slab's 4 methods with dispersion agree on the sign, and span 0.34 eV, or 17% of r²SCAN+rVV10's value. RPBE, without dispersion, has the opposite sign to r²SCAN+rVV10."}, {"quantity": "reverse barrier", "definition": "The energy of the saddle less that of the path's end.", "eV": {"r²SCAN+rVV10": 0.99, "HSE06-D3(BJ)": 0.98, "rev-vdW-DF2": 0.94, "RPBE": 0.95, "ωB97M-V": 1.08}, "agreement": "The slab's 4 methods with dispersion span 0.14 eV, or 14% of r²SCAN+rVV10's value.", "zero_point_term_to_add_eV": {"r²SCAN+rVV10": -0.17}}, {"quantity": "largest rise", "definition": "Each method's own largest rise from one state to a later one, between the reactants and the products, among the states that it calculated. In r²SCAN+rVV10 it's from the path's end to the products apart.", "eV": {"r²SCAN+rVV10": 1.38, "HSE06-D3(BJ)": 1.32, "rev-vdW-DF2": 1.25, "RPBE": 0.29, "ωB97M-V": 1.44}, "agreement": "The slab's 4 methods with dispersion span 0.19 eV, or 14% of r²SCAN+rVV10's value.", "zero_point_term_to_add_eV": {"r²SCAN+rVV10": -0.09}}, {"quantity": "adsorption energy", "definition": "The energy of the path's start less that of the reactants apart. It's negative where the gas binds, before it reacts. Only places near the reacting sites were searched.", "eV": {"r²SCAN+rVV10": -2.2, "HSE06-D3(BJ)": -2.03, "rev-vdW-DF2": -1.81, "RPBE": 0.12, "ωB97M-V": -2.31}, "agreement": "The slab's 4 methods with dispersion agree on the sign, and span 0.50 eV, or 23% of r²SCAN+rVV10's value. RPBE, without dispersion, has the opposite sign to r²SCAN+rVV10."}, {"quantity": "reaction energy", "definition": "The energy of the products apart less that of the reactants apart. It's negative where the step releases energy. The surface after was relaxed from this path's end, and may not be in its lowest form.", "eV": {"r²SCAN+rVV10": -1.62, "HSE06-D3(BJ)": -1.5, "rev-vdW-DF2": -1.37, "RPBE": -0.41, "ωB97M-V": -1.63}, "agreement": "The slab's 4 methods with dispersion agree on the sign, and span 0.26 eV, or 16% of r²SCAN+rVV10's value. RPBE, without dispersion, has the same sign as r²SCAN+rVV10."}, {"quantity": "reaction energy to the lowest product found", "definition": "The same equation's energy, to the lowest product found, which DFT relaxed from a like state that this or another case had reached on the same face. This case's series take this value. Its route or site, before it relaxed: at an OH on Hf, with the protons on and beside the graft free to move. In it O104 is bonded to H112, Si81 and Zr119; O105 is bonded to Si82 and Hf110; O111 is bonded to H113, Hf110 and Zr119; H112 is bonded to O104; H113 is bonded to O111; O114 is bonded to H116, Hf110 and Zr119; H116 is bonded to O114; O117 is bonded to H118 and Hf110; H118 is bonded to O117; Zr119 is bonded to N130, N148, N139, O114, O111 and O104.", "eV": {"HSE06-D3(BJ)": -2.32, "rev-vdW-DF2": -2.08, "RPBE": -1.0, "ωB97M-V": -2.58}}, {"quantity": "reaction energy before anything leaves", "definition": "The energy of the path's end less that of the reactants apart.", "eV": {"r²SCAN+rVV10": -3.0, "HSE06-D3(BJ)": -2.81, "rev-vdW-DF2": -2.62, "RPBE": -0.7, "ωB97M-V": -3.07}, "agreement": "The slab's 4 methods with dispersion agree on the sign, and span 0.45 eV, or 15% of r²SCAN+rVV10's value. RPBE, without dispersion, has the same sign as r²SCAN+rVV10."}, {"quantity": "desorption energy of what leaves", "definition": "The energy of the products apart less that of the path's end. It includes the surface's relaxation afterwards, and no barrier to it was searched for.", "eV": {"r²SCAN+rVV10": 1.38, "HSE06-D3(BJ)": 1.32, "rev-vdW-DF2": 1.25, "RPBE": 0.29, "ωB97M-V": 1.44}, "agreement": "The slab's 4 methods with dispersion agree on the sign, and span 0.19 eV, or 14% of r²SCAN+rVV10's value. RPBE, without dispersion, has the same sign as r²SCAN+rVV10.", "zero_point_term_to_add_eV": {"r²SCAN+rVV10": -0.09}}], "rate_constants": {"about": "log₁₀ of rates in s⁻¹ over one saddle at one site, by harmonic transition-state theory. Each takes its method's energies, and r²SCAN+rVV10's quantum vibrations of the atoms that the zero-point terms cover, with those under 50 cm⁻¹ raised to that. The spread is that of the methods with dispersion. It isn't the whole error, since tunnelling, other paths, anharmonic motion and the other atoms' entropy are left out. None is given where a barrier is too low for the theory, or from a molecule that the method binds by under 3kT. They haven't been checked against measurements, and aren't rates of growth or etching.", "tables": [{"of": "From the path's start over the saddle. The molecule can desorb instead, so this doesn't rank gases by how readily they react. The products lie above this saddle, so the whole step can be far slower.", "rates": [{"celsius": 100, "log10_per_second": {"r²SCAN+rVV10": 10.9, "HSE06-D3(BJ)": 10.8, "rev-vdW-DF2": 11.6, "RPBE": null, "ωB97M-V": 9.2}, "spread_in_decades": 2.4}, {"celsius": 200, "log10_per_second": {"r²SCAN+rVV10": 11.3, "HSE06-D3(BJ)": 11.2, "rev-vdW-DF2": 11.8, "RPBE": null, "ωB97M-V": 9.9}, "spread_in_decades": 1.9}, {"celsius": 300, "log10_per_second": {"r²SCAN+rVV10": 11.5, "HSE06-D3(BJ)": 11.4, "rev-vdW-DF2": 12.0, "RPBE": null, "ωB97M-V": 10.4}, "spread_in_decades": 1.6}, {"celsius": 400, "log10_per_second": {"r²SCAN+rVV10": 11.7, "HSE06-D3(BJ)": 11.6, "rev-vdW-DF2": 12.1, "RPBE": null, "ωB97M-V": 10.7}, "spread_in_decades": 1.4}]}, {"of": "Backwards from the path's end over the saddle. The molecule can desorb instead, so this doesn't rank gases by how readily they react.", "rates": [{"celsius": 100, "log10_per_second": {"r²SCAN+rVV10": 1.8, "HSE06-D3(BJ)": 1.9, "rev-vdW-DF2": 2.4, "RPBE": 2.3, "ωB97M-V": 0.6}, "spread_in_decades": 1.8}, {"celsius": 200, "log10_per_second": {"r²SCAN+rVV10": 4.2, "HSE06-D3(BJ)": 4.3, "rev-vdW-DF2": 4.7, "RPBE": 4.6, "ωB97M-V": 3.2}, "spread_in_decades": 1.5}, {"celsius": 300, "log10_per_second": {"r²SCAN+rVV10": 5.7, "HSE06-D3(BJ)": 5.9, "rev-vdW-DF2": 6.2, "RPBE": 6.1, "ωB97M-V": 5.0}, "spread_in_decades": 1.2}, {"celsius": 400, "log10_per_second": {"r²SCAN+rVV10": 6.9, "HSE06-D3(BJ)": 6.9, "rev-vdW-DF2": 7.2, "RPBE": 7.2, "ωB97M-V": 6.2}, "spread_in_decades": 1.0}]}]}, "notes": ["In the potential, 4 of the 27 paths that were found reached the product with no saddle.", "In the search for the lowest product the protons around the graft could move. So its bridging O usually keeps an H, with a neighbouring group having lost one instead, and the graft can gain a further bond to the surface. The equation shows neither."], "states": {"about": "All of these are r²SCAN+rVV10's, unless a key names another method. An atom's number is its place in the cell, and a bonded neighbour is any atom within about 1.3 times the sum of the covalent radii, which at a saddle can be a mere contact. Energies count from the surface before the step, with any arriving gas far away. An imaginary wavenumber is from DFT's curvature along a direction that the optimiser's model gave, so its size is a lower limit. Stiff vibrations are the harmonic ones above 1300 cm⁻¹, of the atoms around the reacting bonds alone. A slab's gap and edges are those of the whole thin slab at its k-points, surface states and underside included, so they aren't the material's own. Where a molecule has no bound empty level, its LUMO is a state of its box. The dipole is the whole cell's, and is positive where its positive end is on top.", "in_order": [{"state": "the surface before the step", "is": "a minimum", "lengths_Å": {"O117–H118": 0.95, "H113–O117": 2.81, "O111–H113": 0.96}, "stiff_vibrations_per_cm": [3836, 3956], "bonded_neighbours_Å": {"O111": "H113 0.96, Hf110 2.03", "H113": "O111 0.96", "O117": "H118 0.95, Hf110 1.91", "H118": "O117 0.95"}, "bader_charges_e": {"O111": -1.27, "H113": 0.59, "O117": -1.26, "H118": 0.62}, "gap_eV": {"r²SCAN+rVV10": 6.48, "HSE06-D3(BJ)": 7.47}, "band_edges_from_the_vacuum_eV": {"r²SCAN+rVV10": {"highest_filled": -7.73, "lowest_empty": -1.25}, "HSE06-D3(BJ)": {"highest_filled": -8.62, "lowest_empty": -1.15}}, "dipole_e_Å": 0.34}, {"state": "the arriving gas", "is": "a molecule of ZrC₈H₂₄N₄", "lengths_Å": {"Zr119–N130": 2.06}, "bonded_neighbours_Å": {"Zr119": "N148 2.06, N130 2.06, N139 2.06, N121 2.06", "N130": "C129 1.44, C131 1.45, Zr119 2.06"}, "bader_charges_e": {"Zr119": 2.36, "N130": -1.26}, "homo_lumo_gap_eV": {"r²SCAN+rVV10": 4.14, "HSE06-D3(BJ)": 4.75}}, {"state": "the path's start", "is": "a minimum", "energy_eV": -2.2, "lengths_Å": {"H118–N130": 2.71, "Zr119–O111": 2.34, "O117–H118": 0.96, "H113–O117": 3.21, "Zr119–N130": 2.08, "O111–H113": 0.96}, "bonded_neighbours_Å": {"O111": "H113 0.96, Hf110 2.15, Zr119 2.34", "H113": "O111 0.96", "O117": "H118 0.96, Hf110 2.01, Zr119 2.42", "H118": "O117 0.96", "Zr119": "N139 2.06, N130 2.08, N148 2.08, N121 2.42, O111 2.34, O117 2.42", "N130": "C129 1.44, C131 1.45, Zr119 2.08"}, "bader_charges_e": {"O111": -1.3, "H113": 0.58, "O117": -1.28, "H118": 0.6, "Zr119": 2.44, "N130": -1.23, "sum over the atoms from the gas": 0.11}, "gap_eV": {"r²SCAN+rVV10": 3.13, "HSE06-D3(BJ)": 3.9}, "dipole_e_Å": 0.1, "other_bonds_since_the_reactants": "Hf110–N121 and O117–Zr119 formed"}, {"state": "the saddle", "is": "a saddle", "energy_eV": -2.01, "lengths_Å": {"H118–N130": 1.49, "Zr119–O111": 2.32, "O117–H118": 1.08, "H113–O117": 3.24, "Zr119–N130": 2.2, "O111–H113": 0.97}, "angles_deg": {"O117–H118–N130": 149, "Zr119–N130–H118": 75, "N130–Zr119–O111": 91, "H113–O111–Zr119": 123}, "imaginary_wavenumber_per_cm": 284, "bonded_neighbours_Å": {"O111": "H113 0.97, Hf110 2.17, Zr119 2.32", "H113": "O111 0.97", "O117": "H118 1.08, Hf110 1.94, Zr119 2.46", "H118": "O117 1.08, Zr119 2.32", "Zr119": "N139 2.04, N148 2.06, N130 2.20, N121 2.34, H118 2.32, O111 2.32, O117 2.46", "N130": "C131 1.46, C129 1.46, Zr119 2.20"}, "bader_charges_e": {"O111": -1.31, "H113": 0.58, "O117": -1.29, "H118": 0.59, "Zr119": 2.45, "N130": -1.24}, "gap_eV": {"r²SCAN+rVV10": 3.75, "HSE06-D3(BJ)": 4.61}, "dipole_e_Å": 0.31, "other_bonds_since_the_reactants": "Hf110–N121 formed"}, {"state": "the path's end", "is": "a minimum", "energy_eV": -3.0, "lengths_Å": {"H118–N130": 1.02, "O117–H118": 2.49, "H113–O117": 3.12, "O111–H113": 0.97}, "bonded_neighbours_Å": {"H113": "O111 0.97", "O117": "Hf110 1.91, Zr119 2.06", "H118": "N130 1.02"}, "bader_charges_e": {"O111": -1.29, "H113": 0.58, "O117": -1.24, "H118": 0.38, "Zr119": 2.46, "N130": -1.09}, "gap_eV": {"r²SCAN+rVV10": 3.77, "HSE06-D3(BJ)": 4.51}, "dipole_e_Å": 0.5, "other_bonds_since_the_reactants": "Hf110–N121 and O117–Zr119 formed"}, {"state": "the surface after the step", "is": "a minimum", "lengths_Å": {"Zr119–O111": 2.43, "H113–O117": 2.99, "O111–H113": 0.97}, "stiff_vibrations_per_cm": [3764], "bonded_neighbours_Å": {"O111": "H113 0.97, Hf110 2.16, Zr119 2.43", "H113": "O111 0.97", "O117": "Hf110 1.95, Zr119 1.97", "Zr119": "O117 1.97, O111 2.43, N139 2.05, N148 2.06, N121 2.26, C138 2.75"}, "bader_charges_e": {"O111": -1.28, "H113": 0.57, "O117": -1.23}, "gap_eV": {"r²SCAN+rVV10": 3.49, "HSE06-D3(BJ)": 4.35}, "band_edges_from_the_vacuum_eV": {"r²SCAN+rVV10": {"highest_filled": -4.94, "lowest_empty": -1.44}, "HSE06-D3(BJ)": {"highest_filled": -5.56, "lowest_empty": -1.21}}, "dipole_e_Å": 0.45, "other_bonds_since_the_reactants": "Hf110–N121 and O117–Zr119 formed"}, {"state": "the leaving gas", "is": "a molecule of C₂H₇N", "lengths_Å": {"H118–N130": 1.01}, "bonded_neighbours_Å": {"H118": "N130 1.01", "N130": "H118 1.01, C131 1.45, C129 1.45"}, "bader_charges_e": {"H118": 0.34, "N130": -1.03}, "homo_lumo_gap_eV": {"r²SCAN+rVV10": 5.15, "HSE06-D3(BJ)": 5.61}}]}, "structures": {"about": "Positions in Å of the reacting groups and the atoms that hold them, with the vacuum along +z. The slab is periodic in its plane, so two bonded atoms may be printed a cell apart. The minima and saddles are r²SCAN+rVV10's.", "the path's start": "Hf110 2.76 11.37 15.37; O111 3.07 9.28 14.97; H113 2.44 8.95 14.33; O117 1.46 10.77 16.78; H118 0.51 10.65 16.65; Zr119 2.62 8.69 17.19; C120 5.46 10.12 16.71; N121 4.10 10.59 16.95; C122 4.13 11.51 18.10; H123 6.14 10.95 16.44; H124 5.89 9.66 17.61; H125 5.49 9.36 15.92; H126 4.45 10.99 19.01; H127 3.14 11.93 18.29; H128 4.82 12.34 17.92; C129 -0.24 8.47 15.67; N130 0.79 7.96 16.53; C131 0.28 6.87 17.36; H132 -1.05 8.98 16.23; H133 0.16 9.19 14.94; H134 -0.74 7.67 15.10; H135 1.07 6.47 18.00; H136 -0.09 6.04 16.73; H137 -0.55 7.20 18.01; C138 5.06 6.82 17.57; N139 3.76 6.99 16.95; C140 3.47 5.90 16.04; H141 5.25 7.60 18.31; H142 5.88 6.85 16.82; H143 5.13 5.85 18.09; H144 2.50 6.04 15.57; H145 4.23 5.83 15.24; H146 3.47 4.93 16.56; C147 2.86 7.69 20.17; N148 2.47 8.75 19.26; C149 1.85 9.83 20.00; H150 3.30 6.85 19.63; H151 3.59 8.03 20.92; H152 1.99 7.31 20.73; H153 1.50 10.62 19.32; H154 0.98 9.47 20.57; H155 2.54 10.29 20.72", "the saddle": "Hf110 2.72 11.41 15.41; O111 3.05 9.29 15.03; H113 2.43 8.99 14.35; O117 1.49 10.88 16.81; H118 0.81 10.05 16.95; Zr119 2.75 8.83 17.29; C120 5.53 10.12 16.66; N121 4.19 10.63 16.94; C122 4.29 11.60 18.03; H123 6.22 10.92 16.37; H124 5.98 9.66 17.56; H125 5.52 9.35 15.89; H126 4.68 11.14 18.95; H127 3.31 12.02 18.26; H128 4.96 12.43 17.77; C129 -0.07 8.34 15.71; N130 0.58 8.58 16.99; C131 -0.20 7.96 18.05; H132 -1.12 8.67 15.73; H133 0.41 8.90 14.90; H134 -0.08 7.28 15.43; H135 0.25 8.17 19.03; H136 -0.26 6.87 17.93; H137 -1.23 8.34 18.05; C138 5.00 6.66 17.33; N139 3.66 7.03 16.95; C140 3.09 6.09 16.00; H141 5.43 7.38 18.03; H142 5.67 6.60 16.46; H143 5.02 5.67 17.83; H144 2.09 6.41 15.68; H145 3.71 5.99 15.10; H146 2.98 5.09 16.44; C147 3.31 8.01 20.28; N148 2.74 8.95 19.34; C149 2.09 10.04 20.05; H150 3.77 7.16 19.75; H151 4.08 8.47 20.91; H152 2.54 7.60 20.95; H153 1.62 10.74 19.35; H154 1.31 9.66 20.72; H155 2.80 10.61 20.67"}, "notes_on_the_results": {"doubts": ["This path's product lies 0.8 eV above the lowest that was found in r²SCAN+rVV10, so the rise to it is this path's alone, and the step's may be far lower."]}, "run_times": ["search for the lowest product with the learned potential PET-MAD and D3(BJ), 5 runs (117 to 155 atoms): 284 to 953 s each on 16 vCPUs (AMD EPYC, Intel Xeon).", "first guesses at the step's saddles with the learned potential PET-MAD and D3(BJ), 5 runs (117 to 155 atoms): 249 to 951 s each on 16 vCPUs (AMD EPYC, Intel Xeon).", "relaxations with a learned potential, and not DFT, 6 runs (115 to 155 atoms): 28 to 66 s each on one shared H100.", "checks of the proposed structures with the learned potential PET-MAD and D3(BJ), 6 runs (117 to 155 atoms): 30 to 757 s each on 8 vCPUs (AMD EPYC, Intel Xeon).", "r²SCAN+rVV10 relaxation in our DFT code, with the learned potential PET-MAD choosing the steps, 32 runs (112 to 155 atoms): 25 to 495 s each on 16 vCPUs (AMD EPYC, Intel Xeon).", "r²SCAN+rVV10 single point in our DFT code, with a search for lower electronic states, 35 runs (112 to 155 atoms): 40 to 212 s each on 16 vCPUs (AMD EPYC, Intel Xeon).", "r²SCAN+rVV10 relaxation of a molecule in our DFT code, with the learned potential PET-MAD choosing the steps, 4 runs (3 to 10 atoms): 12 to 38 s each on 8 vCPUs (AMD EPYC, Intel Xeon).", "r²SCAN+rVV10 single point of a molecule in our DFT code, with a search for lower electronic states, 4 runs (3 to 10 atoms): 15 to 37 s each on 8 vCPUs (AMD EPYC, Intel Xeon).", "search for the step's paths with the learned potential PET-MAD and D3(BJ) (155 atoms): 6,184 s on 16 vCPUs (Intel Xeon).", "searches for saddles and their ends with a learned potential, and not DFT, 3 runs (155 atoms): 37 to 186 s each on one shared H100.", "turning groups about their bonds, with no energies: 4 s on 4 vCPUs (AMD EPYC).", "r²SCAN+rVV10 relaxation of a molecule in our DFT code, with the learned potential PET-MAD choosing the steps (37 atoms): 56 s on 16 vCPUs (AMD EPYC).", "r²SCAN+rVV10 single point of a molecule in our DFT code, with a search for lower electronic states (37 atoms): 48 s on 16 vCPUs (AMD EPYC).", "r²SCAN+rVV10 search for saddles and their ends in our DFT code, with the learned potential PET-MAD choosing the steps (155 atoms): 4,114 s on 16 vCPUs (AMD EPYC).", "relaxations with the learned potential PET-MAD and D3(BJ), 2 runs (145 atoms): 161 to 508 s each on 16 vCPUs (AMD EPYC).", "rev-vdW-DF2 single point in our DFT code, with a search for lower electronic states, 2 runs (118 to 145 atoms): 73 to 127 s each on 16 vCPUs (AMD EPYC, Intel Xeon).", "RPBE single point in our DFT code, with a search for lower electronic states, 2 runs (118 to 145 atoms): 54 to 60 s each on 16 vCPUs (AMD EPYC, Intel Xeon).", "HSE06-D3(BJ) single point in our DFT code, with a search for lower electronic states (145 atoms): 18 s on one H100.", "ωB97M-V single point in our DFT code, with a search for lower electronic states (145 atoms): 37 s on one H100.", "rev-vdW-DF2 single point of a molecule in our DFT code, with a search for lower electronic states (37 atoms): 21 s on 16 vCPUs (AMD EPYC).", "RPBE single point of a molecule in our DFT code, with a search for lower electronic states (37 atoms): 14 s on 16 vCPUs (AMD EPYC).", "HSE06-D3(BJ) single point of a molecule in our DFT code, with a search for lower electronic states (37 atoms): 14 s on one H200.", "ωB97M-V single point of a molecule in our DFT code, with a search for lower electronic states (37 atoms): 23 s on one H200.", "rev-vdW-DF2 single point of a molecule in our DFT code, with a search for lower electronic states (10 atoms): 29 s on 8 vCPUs (Intel Xeon).", "RPBE single point of a molecule in our DFT code, with a search for lower electronic states (10 atoms): 18 s on 8 vCPUs (Intel Xeon).", "HSE06-D3(BJ) single point of a molecule in our DFT code, with a search for lower electronic states (10 atoms): 32 s on 8 vCPUs (Intel Xeon).", "ωB97M-V single point of a molecule in our DFT code, with a search for lower electronic states (10 atoms): 98 s on 8 vCPUs (Intel Xeon).", "HSE06-D3(BJ) single point in our DFT code, with a search for lower electronic states (118 atoms): 19 s on one H200.", "ωB97M-V single point in our DFT code, with a search for lower electronic states (118 atoms): 27 s on one H200.", "rev-vdW-DF2 single points on 4 structures in our DFT code, with a search for lower electronic states (155 atoms): 401 s on 16 vCPUs (Intel Xeon).", "RPBE single points on 4 structures in our DFT code, with a search for lower electronic states (155 atoms): 277 s on 16 vCPUs (AMD EPYC).", "HSE06-D3(BJ) single points on 4 structures in our DFT code, with a search for lower electronic states (155 atoms): 86 s on one H200.", "ωB97M-V single points on 4 structures in our DFT code, with a search for lower electronic states (155 atoms): 204 s on one H200.", "r²SCAN+rVV10 force constants by finite differences in our DFT code, 6 runs (37 to 155 atoms): 475 to 2,395 s each on 16 vCPUs (AMD EPYC, Intel Xeon).", "r²SCAN+rVV10 force constants by finite differences in our DFT code (10 atoms): 285 s on 8 vCPUs (Intel Xeon)."]}